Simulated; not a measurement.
{"formula": "Ga7AlO12", "space_group": "P-1", "property": "Seebeck coefficient against doping and temperature", "of": {"carriers": "electrons"}, "method": {"name": "Boltzmann equation at a constant relaxation time, on HSE06's bands with spin–orbit coupling, as our own script fitted them to its levels and r²SCAN's", "program": "The DFT code and BoltzTraP2 26.3.1"}, "notes": ["BoltzTraP2 interpolated the bands from 270 k-points that symmetry leaves distinct, and misses further points near the edges by about 2 meV.", "Each mass is that of one parabolic band with as many electrons and the same conductivity or Seebeck coefficient.", "The values without an axis are for grains of all orientations side by side. In so low a symmetry the axes are the conductivity's principal ones, which are found anew at each doping and temperature.", "While one sign of carrier conducts, the coefficient depends on how the relaxation time changes with energy, and not on its length. The second set of values has scattering in proportion to the density of states, which in doped crystals missed measurements by more, nearly always falling short, and sometimes had the wrong sign.", "The highest power factor is sought among the dopings of 10¹⁷ to 10²¹ per cm³ that give the coefficient the carriers' own sign, and leave the Fermi level within 0.5 eV of the gap.", "Doping only moves the Fermi level in the static crystal's bands, which is crude at 10²¹ per cm³. Phonon drag and polarons are left out, and whether the crystal can be so doped or so heated isn't calculated.", "The remaining notes are on the crystal's structure and ground state.", "The gap in r²SCAN is typically 20 to 30% too narrow, by our tests."], "caution": "Some of these results are doubtful; see the notes after them.", "values": {"net_doping_per_cm3": [1e+18, 1e+19, 1e+20, 1e+21], "seebeck_coefficient_microvolt_per_K": {"300 K": [-335, -152, -42, null], "600 K": [-424, -232, -81, null], "900 K": [-478, -283, -114, null]}, "seebeck_coefficient_with_scattering_by_density_of_states_microvolt_per_K": {"300 K": [-287, -115, -25, null], "600 K": [-376, -187, -50, null], "900 K": [-428, -235, -76, null]}, "seebeck_coefficient_by_axis_microvolt_per_K": {"best conducting": {"300 K": [-335, -152, -42, null], "600 K": [-424, -232, -81, null], "900 K": [-478, -283, -114, null]}, "second": {"300 K": [-335, -152, -42, null], "600 K": [-424, -232, -81, null], "900 K": [-479, -284, -115, null]}, "third": {"300 K": [-335, -153, -42, null], "600 K": [-425, -232, -81, null], "900 K": [-478, -283, -114, null]}}, "conductivity_over_relaxation_time_1e18_per_ohm_m_s": {"300 K": [0.095, 0.94, 8.7, null], "600 K": [0.093, 0.92, 8.6, null], "900 K": [0.09, 0.89, 8.4, null]}, "conductivity_over_relaxation_time_by_axis_1e18_per_ohm_m_s": {"best conducting": {"300 K": [0.099, 0.97, 9.0, null], "600 K": [0.096, 0.95, 8.9, null], "900 K": [0.093, 0.92, 8.7, null]}, "second": {"300 K": [0.094, 0.93, 8.6, null], "600 K": [0.091, 0.9, 8.5, null], "900 K": [0.089, 0.88, 8.3, null]}, "third": {"300 K": [0.094, 0.93, 8.5, null], "600 K": [0.091, 0.9, 8.4, null], "900 K": [0.088, 0.88, 8.3, null]}}, "fermi_level_above_the_conduction_band_bottom_eV": {"300 K": [-0.03, 0.05, 0.25, null], "600 K": [-0.12, 0.01, 0.25, null], "900 K": [-0.24, -0.05, 0.23, null]}, "conductivity_mass_in_electron_masses": {"300 K": [0.3, 0.3, 0.32, null], "600 K": [0.3, 0.31, 0.33, null], "900 K": [0.31, 0.32, 0.33, null]}, "seebeck_mass_in_electron_masses": {"300 K": [0.29, 0.29, 0.3, null], "600 K": [0.29, 0.29, 0.3, null], "900 K": [0.3, 0.3, 0.3, null]}, "highest_power_factor_over_relaxation_time_1e10_W_per_m_K2_s": {"300 K": 2.2, "600 K": 6.2, "900 K": 11}, "doping_at_that_power_factor_per_cm3": {"300 K": 1e+19, "600 K": 4e+19, "900 K": 7e+19}, "seebeck_coefficient_at_that_power_factor_microvolt_per_K": {"300 K": -129, "600 K": -132, "900 K": -136}, "gap_of_these_bands_eV": 4.38}, "structure": {"cell": {"a": 7.48, "b": 7.593, "c": 8.363, "alpha": 72.73, "beta": 75.3, "gamma": 67.4}, "sites": [["Ga", "2i", 0.0273, 0.291, 0.2881], ["Ga", "2i", 0.0935, 0.0899, 0.7048], ["Ga", "2i", 0.1635, 0.6586, 0.0444], ["Ga", "2i", 0.2259, 0.4576, 0.4614], ["Ga", "2i", 0.2768, 0.0415, 0.0368], ["Ga", "2i", 0.3427, 0.8434, 0.4545], ["Ga", "2i", 0.4102, 0.4113, 0.7969], ["Al", "2i", 0.4709, 0.21, 0.2102], ["O", "2i", 0.0376, 0.3103, 0.5267], ["O", "2i", 0.0516, 0.276, 0.0557], ["O", "2i", 0.1235, 0.8831, 0.618], ["O", "2i", 0.1249, 0.8677, 0.1315], ["O", "2i", 0.197, 0.4721, 0.6954], ["O", "2i", 0.2207, 0.4358, 0.2195], ["O", "2i", 0.2924, 0.0622, 0.2753], ["O", "2i", 0.3099, 0.0189, 0.8047], ["O", "2i", 0.3752, 0.6338, 0.3697], ["O", "2i", 0.3802, 0.6229, 0.878], ["O", "2i", 0.4496, 0.2231, 0.4359], ["O", "2i", 0.4619, 0.1936, 0.9779]], "relaxed_in": "r²SCAN", "starting_structure": "an ordered model of a disordered alloy, made by putting other elements into a structure from the Materials Project or the Crystallography Open Database and relaxing it with the learned potential PET-OMat"}, "ground_state": {"method": "r²SCAN", "program": "dft", "energy_above_hull_meV_per_atom": 2, "magnetic_order": "none"}, "notes_on_the_results": {"notes": ["The bands are r²SCAN's, corrected by a fit to HSE06's own levels at 49 k-points. Near the edges the fit misses a point that is left out of it by about 8 meV, on average.", "The bands have a gap of 4.38 eV, against a gap of 3.23 eV in r²SCAN with spin–orbit coupling.", "Within 0.3 eV of their bottom, the conduction bands have minima at Γ (one valley). Near the valence band's top the fit misses one of HSE06's own levels by 28 meV.", "A null Seebeck coefficient at one doping is where the Fermi level would lie over 0.5 eV beyond the gap, which wasn't calculated."], "on_the_method": {"known_error": "In our only tests with gaps over 1 eV in r²SCAN, on three oxides and TiCoSb, whose gaps reach 2.2 eV, it fell short of all 14 measured coefficients, typically by a third."}}, "run_times": {"this_property": ["r²SCAN+SOC single point with band energies, 9 runs (40 atoms, 3×3×3 k-mesh): from 40 s (bands at 7 k-points) to 89 s (bands at 51 k-points) on 16 vCPUs (AMD EPYC), summing to 11 min.", "Gaussian-process model of a hybrid's correction to the bands, 4 runs: 1 to 3 s each on 4 vCPUs (AMD EPYC), summing to 7 s.", "HSE06+SOC single point with band energies, 7 runs (40 atoms, 12 k-points, bands at 6 k-points, light settings): 2.4 to 3.6 min each on 32 vCPUs (AMD EPYC), summing to 22 min.", "BoltzTraP2, band interpolation and Boltzmann transport (40 atoms, 20 bands, 270 irreducible k-points): 7 s on 4 vCPUs (AMD EPYC).", "BoltzTraP2, band interpolation and search for valleys (40 atoms, 20 bands, 270 irreducible k-points): 3 s on 4 vCPUs (AMD EPYC).", "Together these used 15 vCPU-hours."]}}